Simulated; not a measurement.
{"material": "amorphous Si₇₈H₁₂O₁₀ at 2.380 g/cm³", "nominal_atomic_percent": {"H": 12.0, "O": 10.0, "Si": 78.0}, "how_its_cells_were_made": "Learned potentials (NEPs) cooled 6 melts of about 110 atoms (starting temperature 2400 to 2700 K) at 5.4 to 340 K/ps, at the stated density. Of several coolings of each, the amorphous one of lowest energy was annealed by the learned potential PET-MAD. The amorphous ones were 5 from NEP89 and 1 from the NEP fitted to PBEsol. VASP, in r²SCAN+rVV10 without spin, then relaxed each glass's atoms at 0 K. Springs hindered gas molecules from forming while it was hot, and O from bonding to C or H. The density is an input. So fast a quench leaves far more dangling bonds than a real film has, and the composition may really crystallise or unmix.", "cell": "Number 6 of 6. One cell's values scatter about the glass's.", "atoms_in_the_cell": {"H": 14, "O": 11, "Si": 88}, "structure": {"method": "A learned potential's quench, last relaxed in r²SCAN+rVV10 by our DFT code.", "cubic_cell_side_angstrom": 12.291, "positions_angstrom": {"H": [[3.04, 10.69, 4.24], [10.12, 7.37, 11.78], [11.81, 2.77, 2.18], [10.51, 7.23, 9.4], [12.0, 9.02, 0.33], [3.19, 0.63, 5.28], [2.32, 4.92, 1.84], [1.13, 7.9, 7.14], [0.74, 6.44, 10.98], [10.73, 10.71, 0.56], [3.2, 6.81, 5.92], [10.61, 5.88, 6.0], [9.17, 9.57, 10.44], [8.8, 6.21, 7.93]], "O": [[1.08, 5.54, 5.61], [1.76, 7.01, 3.58], [11.44, 4.7, 0.76], [11.85, 7.69, 4.75], [0.53, 9.19, 2.8], [2.6, 8.44, 1.53], [0.03, 10.35, 5.04], [10.12, 6.62, 1.96], [0.39, 6.93, 1.36], [11.97, 5.41, 3.35], [10.36, 9.46, 3.44]], "Si": [[7.94, 6.77, 6.83], [5.98, 6.68, 4.66], [3.54, 7.2, 10.11], [12.08, 10.78, 9.99], [4.63, 7.86, 8.14], [6.23, 4.9, 10.02], [7.7, 9.85, 1.12], [3.85, 4.94, 10.2], [7.84, 10.21, 5.12], [8.31, 9.0, 7.05], [1.25, 7.65, 10.27], [11.96, 3.37, 12.21], [8.95, 4.04, 8.09], [8.75, 9.19, 3.17], [4.95, 3.06, 1.29], [1.65, 2.45, 0.7], [5.71, 9.03, 4.46], [0.2, 5.24, 8.31], [9.64, 6.75, 10.52], [6.95, 7.94, 12.17], [4.26, 11.37, 1.22], [8.47, 1.14, 11.11], [4.41, 11.19, 8.59], [5.53, 10.27, 10.37], [3.53, 3.23, 11.77], [11.07, 2.8, 5.32], [5.89, 11.53, 5.57], [1.0, 0.05, 1.56], [3.58, 4.49, 2.52], [11.76, 3.82, 9.94], [5.67, 6.15, 6.9], [7.54, 12.14, 0.49], [9.57, 4.48, 10.28], [5.5, 12.11, 11.73], [9.96, 0.3, 3.15], [5.64, 9.84, 2.29], [11.81, 9.18, 4.06], [8.72, 6.86, 2.82], [3.93, 10.21, 5.34], [5.43, 2.24, 7.43], [2.68, 0.37, 8.9], [8.44, 3.02, 2.58], [1.2, 10.88, 8.1], [7.4, 7.05, 10.12], [8.2, 5.8, 4.78], [9.86, 10.44, 9.43], [0.11, 7.63, 8.21], [4.27, 1.41, 10.49], [2.69, 5.42, 6.11], [10.66, 1.43, 11.92], [11.54, 5.88, 1.84], [3.17, 9.6, 7.43], [4.76, 8.45, 11.58], [7.73, 0.82, 2.56], [9.57, 11.89, 5.32], [10.85, 4.61, 6.75], [4.94, 6.33, 2.62], [0.69, 9.45, 11.6], [0.48, 6.38, 4.39], [6.59, 4.2, 7.87], [2.1, 0.62, 11.31], [3.53, 3.77, 4.71], [6.95, 6.26, 1.45], [2.23, 10.93, 0.22], [2.51, 4.48, 8.26], [8.36, 12.29, 9.05], [1.33, 7.89, 2.28], [11.02, 12.03, 1.2], [4.14, 1.09, 2.34], [4.22, 8.2, 1.47], [2.32, 1.83, 5.47], [7.11, 3.99, 1.0], [11.7, 11.13, 6.37], [7.74, 3.49, 4.74], [6.28, 0.06, 7.78], [11.76, 1.9, 8.48], [5.84, 0.83, 3.9], [6.68, 8.88, 8.83], [9.45, 1.78, 8.07], [7.71, 3.41, 11.16], [10.6, 9.26, 7.57], [9.02, 1.8, 5.83], [0.17, 1.23, 6.29], [1.93, 1.69, 2.92], [10.68, 2.52, 3.1], [5.59, 2.79, 5.15], [12.24, 0.71, 10.37], [3.08, 2.28, 7.68]]}}, "density": {"method": "It's an input.", "g_per_cm3": 2.38}, "pressure": {"method": "The static pressure at that density, in r²SCAN+rVV10 by our DFT code.", "known_error": "It was within 1.5 GPa of VASP's in 19 films. It depends on the quench, and isn't a prediction of a deposited film's stress.", "gpa": 3.7}, "thermal_conductivity": {"method": "Calculated by the harmonic theory of Allen and Feldman, in r²SCAN+rVV10 without spin, by our plane-wave PAW DFT code. That relaxed the cell's atoms again at its volume, to 0.003 eV/Å, and found its force constants by perturbation theory, at 500 eV and the k-point (¼, ¼, ¼). They were interpolated to 4×4×4 wavevectors. The long-ranged forces of the Born charges are left out in this cell, where the filled and empty levels at that k-point, which may be a defect's, lie within 0.5 eV, and the levels there are smeared by 0.05 eV. A mode's diffusivity sums its couplings to the others by the heat flux, and we gave that sum's delta function a Gaussian's standard deviation of 1.1 meV, which is four spacings of the lower half of the modes. The modes have Bose–Einstein statistics, and the structure is frozen at every temperature. Anharmonicity, the long free paths of sound waves, any electrons' heat and a film's interfaces are left out.", "known_error": "It failed its check, and can read far too low. For 17 films of silicon nitride, silicon and carbon at room temperature, it gave a median 0.7 of the measured value, and 0.4 to 1.0 for eight in ten. It told them apart no better than one constant does. Hydrogenated silicon came out at a third of the measured value, and a bulk diamond-like carbon at under a tenth. Three carbon films read 0.8 to 1.5 at room temperature, and 0.4 to 0.9 at 100 K.", "cautions": ["Some of these results are doubtful; see the notes after them."], "at_300_k_w_per_m_k": 0.609, "along_x_y_and_z_at_300_k_w_per_m_k": [0.593, 0.615, 0.62], "by_temperature_w_per_m_k": {"100 K": 0.379, "150 K": 0.486, "200 K": 0.548, "250 K": 0.586, "300 K": 0.609, "400 K": 0.636, "500 K": 0.65, "600 K": 0.657}, "notes_on_the_results": {"cautions": ["In this cell, halving or doubling the Gaussian changes the value at 100 K by 13%."]}}, "run_times": ["r²SCAN+rVV10 relaxation, perturbation theory and Allen–Feldman sums in our DFT code (113 atoms): 1,606 s on 16 vCPUs (AMD EPYC)."]}